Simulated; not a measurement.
{"material": "CuAu(101) on SnO₂(110) (rutile structure)", "family": "metal films on oxides and halides", "design": {"metal": "CuAu(101)", "substrate": "SnO2(110)"}, "interface": "CuAu(101) on SnO₂(110) (rutile structure)", "metal_structure": "L1₀", "model": "A clean film on a clean face, at 0 K. It is strained to a common cell with at least six of its atoms to a layer, and never to a smaller one or a multiple of that, even where the two lattices match, so it usually meets the face at many different sites. The work of adhesion is the work to part them, or twice the metal's surface energy if that is less. The contact angle follows from it by the Young–Dupré equation.", "method": "r²SCAN+rVV10 with PAW at 450 eV, in the DFT code. The learned potential PET-MAD searched for the face's reconstruction and the film's placing, and DFT relaxed the lowest that it found, with the ceramic's lower half held and the film's outer layers rigid. There is no dipole correction. Each material's crystal and surface energy, and an insulator's band edges, were calculated once beforehand, and aren't among this design's timed runs.", "check_against_measurements": {"summary": "The work of adhesion was compared with published wetting, mostly read at second hand (Harding 1970, Ogino 1973, Li 1992, Gladkikh 2015, and others). Nearly all is of liquid drops, whose works were divided by 0.78, the median ratio of the liquids' measured tensions to the calculated surface energies. On 46 pairs, changes were 0.73 J/m² off, against 0.84 for predicting none, but changes of substrate alone were no better than predicting none, and Fe, Co and Ni on silica came out about 1 J/m² too low. So the least change is supported only for a change of metal. A single contact angle, fitted to all pairs, does better, at 0.60. Pairs that reacted in the laboratory were left out, though some are allowed here, such as Ti on MgO. The angle was not scored, and the height and the barrier are unchecked. Three pairs that were found later, on Y₂O₃ and BaTiO₃, were missed by 0.4 to 0.6 J/m², and leave those figures nearly as they are. Only 16 of the listed crystals were compared, so the rest are unchecked, as are films of Sb, Bi and compounds.", "properties": {"work of adhesion": {"bar": "missed, with an error in a change of 0.73 J/m² where at most 0.45 was allowed, and 73% of signs right where 80% were needed", "least_change_taken_as_resolved": "0.8 J/m²"}}, "failed": {"a work of adhesion's change between two substrates": "an error in a change of 0.68 J/m², against a bar of 0.45 and 0.60 for predicting no change"}}, "warnings": ["A barrier below about 1 eV may be no barrier at all, since r²SCAN's Fermi level stops near its own conduction edge, which lies up to 0.8 eV below HSE06's.", "The film is perfectly ordered, and none of its elements is let gather at a face. Its contact angle is only formal."], "caution": "Some of these results are doubtful; see the notes after them.", "work_of_adhesion_J_per_m2": 1.39, "work_to_part_J_per_m2": 1.39, "work_to_part_before_sides_relax_J_per_m2": 1.92, "work_to_part_by_PET_MAD_J_per_m2": 0.88, "given_back_as_sides_relax_J_per_m2": {"film": 0.13, "ceramic": 0.4}, "contact_angle_degrees": 91, "metal_surface_energy_J_per_m2": 1.41, "ceramic_surface_energy_mean_of_both_faces_J_per_m2": 1.61, "first_layer_above_highest_ceramic_atom_angstrom": 1.77, "first_layer_to_nearest_ceramic_atom": {"Au–O": {"least_angstrom": 2.65, "mean_angstrom": 2.91, "film_atoms": 5, "film_atoms_near_the_least": 3, "near_means_within_angstrom": 0.35}, "Au–Sn": {"least_angstrom": 2.85, "mean_angstrom": 3.27, "film_atoms": 5, "film_atoms_near_the_least": 2, "near_means_within_angstrom": 0.35}, "Cu–O": {"least_angstrom": 1.88, "mean_angstrom": 2.39, "film_atoms": 5, "film_atoms_near_the_least": 3, "near_means_within_angstrom": 0.35}, "Cu–Sn": {"least_angstrom": 3.4, "mean_angstrom": 3.46, "film_atoms": 5, "film_atoms_near_the_least": 5, "near_means_within_angstrom": 0.35}}, "in_the_top_angstrom_of_a_cell_of_the_bare_face": "1 O", "area_angstrom2": 64.4, "film_principal_strains": [0.0242, -0.0259], "angle_as_laid_between_film_shortest_in_plane_bond_and_face_shortest_repeat_degrees": 31.0, "k_mesh": [4, 3, 1], "electron_barrier_with_HSE06_edges_eV": -0.05, "ceramic_HSE06_gap_on_its_mesh_eV": 2.92, "barrier_range_over_the_middle_atoms_eV": 1.36, "barrier_definition": "The bulk's HSE06 conduction edge, lined up on the electrostatic potential at the slab's middle atoms, less the slab's r²SCAN+rVV10 Fermi level. The range is the span of those atoms' line-ups. That span is between single sites of a thin, relaxed slab, and isn't the mean's error. In 173 test designs the innermost atoms alone moved the mean by at most about 0.25 eV.", "bulk_HSE06_and_r2SCAN_edges_seconds_on_16_CPUs": 33, "crystals": ["CuAu is indexed in P4/mmm, with a = 2.845 Å, c = 3.533 Å, as DFT relaxed it. It started from the Crystallography Open Database's entry 9004223, which PET-MAD relaxed first."], "structure_relaxed_by_PET_MAD": {"cell_angstrom": [[-6.712, 3.197, 0.0], [-6.712, -6.395, 0.0], [0.0, 0.0, 28.879]], "elements": ["O", "O", "O", "Sn", "Sn", "Sn", "Sn", "Sn", "Sn", "O", "O", "O", "O", "O", "O", "O", "O", "O", "O", "O", "O", "Sn", "Sn", "Sn", "Sn", "Sn", "Sn", "O", "O", "O", "O", "O", "O", "O", "O", "O", "O", "O", "O", "Sn", "Sn", "Sn", "Sn", "Sn", "Sn", "O", "O", "O", "O", "O", "O", "O", "O", "O", "Cu", "Cu", "Cu", "Cu", "Cu", "Au", "Au", "Au", "Au", "Au", "Cu", "Cu", "Cu", "Cu", "Cu", "Au", "Au", "Au", "Au", "Au", "Cu", "Cu", "Cu", "Cu", "Cu", "Au", "Au", "Au", "Au", "Au", "Cu", "Cu", "Cu", "Cu", "Cu", "Au", "Au", "Au", "Au", "Au"], "positions_angstrom": [[-10.069, -3.197, 5.5], [-3.357, -0.0, 5.5], [-3.357, -3.197, 5.5], [-6.712, -3.198, 6.886], [-0.0, -0.0, 6.886], [-6.712, -0.0, 6.886], [-10.068, -1.599, 6.672], [-3.356, 1.599, 6.672], [-3.356, -1.599, 6.672], [-5.468, -4.796, 6.657], [-5.468, 1.598, 6.657], [-5.468, -1.599, 6.657], [-7.956, -1.599, 6.657], [-7.956, -4.796, 6.657], [-7.956, 1.598, 6.657], [-10.067, -3.198, 8.12], [-3.355, -0.0, 8.12], [-10.067, -0.0, 8.12], [-6.712, -3.197, 8.879], [-0.0, -0.0, 8.879], [-6.712, -0.0, 8.879], [-10.068, -3.197, 10.178], [-3.356, 0.0, 10.178], [-3.356, -3.197, 10.178], [-6.712, -1.599, 10.178], [-6.712, -4.796, 10.178], [-6.712, 1.599, 10.178], [-8.764, -1.599, 10.178], [-8.764, -4.796, 10.178], [-2.052, -1.599, 10.178], [-11.371, -1.599, 10.178], [-4.66, 1.599, 10.178], [-4.66, -1.599, 10.178], [-6.713, -3.197, 11.464], [0.005, 0.032, 11.541], [-6.718, -0.034, 11.541], [-10.034, -3.15, 12.252], [-3.353, -0.001, 12.22], [-3.385, -3.242, 12.252], [-6.707, -3.196, 13.44], [-0.026, -0.001, 13.624], [-6.683, 0.001, 13.624], [-10.064, -1.597, 13.623], [-3.372, 1.608, 13.5], [-3.334, -1.609, 13.504], [-5.434, -4.742, 13.746], [-5.415, 1.617, 13.464], [-5.403, -1.652, 13.612], [-7.982, -1.655, 13.764], [-8.014, -4.737, 13.614], [-8.004, 1.578, 13.462], [-10.233, -3.258, 14.866], [-3.352, 0.0, 14.78], [-3.186, -3.139, 14.87], [-11.327, -3.82, 16.554], [-15.489, -5.782, 16.576], [-12.742, -1.267, 16.739], [-16.742, -3.224, 16.681], [-20.844, -5.103, 16.752], [-16.819, -7.989, 16.999], [-13.935, -3.499, 16.393], [-18.267, -5.406, 16.796], [-15.334, -0.995, 16.797], [-12.882, -6.089, 16.408], [-9.557, -3.031, 19.01], [-13.633, -4.887, 18.773], [-17.688, -6.763, 19.02], [-14.912, -2.403, 18.901], [-19.035, -4.201, 18.92], [-12.258, -2.706, 18.92], [-16.292, -4.559, 18.877], [-20.334, -6.502, 18.983], [-17.677, -2.032, 18.83], [-14.969, -7.095, 18.965], [-11.863, -4.071, 21.163], [-15.89, -5.99, 21.163], [-13.205, -1.513, 21.163], [-17.232, -3.432, 21.163], [-21.259, -5.35, 21.163], [-10.52, -1.833, 21.163], [-14.548, -3.751, 21.163], [-18.575, -5.67, 21.163], [-15.89, -1.193, 21.163], [-13.205, -6.309, 21.163], [-10.278, -3.316, 23.379], [-14.306, -5.235, 23.379], [-18.333, -7.153, 23.379], [-15.648, -2.677, 23.379], [-19.675, -4.595, 23.379], [-12.963, -2.996, 23.379], [-16.99, -4.915, 23.379], [-14.306, -0.438, 23.379], [-18.333, -2.357, 23.379], [-15.648, -7.473, 23.379]]}, "structure_relaxed_by_DFT": {"cell_angstrom": [[-6.712, 3.197, 0.0], [-6.712, -6.395, 0.0], [0.0, 0.0, 28.879]], "elements": ["O", "O", "O", "Sn", "Sn", "Sn", "Sn", "Sn", "Sn", "O", "O", "O", "O", "O", "O", "O", "O", "O", "O", "O", "O", "Sn", "Sn", "Sn", "Sn", "Sn", "Sn", "O", "O", "O", "O", "O", "O", "O", "O", "O", "O", "O", "O", "Sn", "Sn", "Sn", "Sn", "Sn", "Sn", "O", "O", "O", "O", "O", "O", "O", "O", "O", "Cu", "Cu", "Cu", "Cu", "Cu", "Au", "Au", "Au", "Au", "Au", "Cu", "Cu", "Cu", "Cu", "Cu", "Au", "Au", "Au", "Au", "Au", "Cu", "Cu", "Cu", "Cu", "Cu", "Au", "Au", "Au", "Au", "Au", "Cu", "Cu", "Cu", "Cu", "Cu", "Au", "Au", "Au", "Au", "Au"], "positions_angstrom": [[-10.069, -3.197, 5.5], [-3.357, 0.0, 5.5], [-3.357, -3.197, 5.5], [-6.712, -3.198, 6.886], [-0.0, -0.0, 6.886], [-6.712, -0.0, 6.886], [-10.068, -1.599, 6.672], [-3.356, 1.599, 6.672], [-3.356, -1.599, 6.672], [-5.468, -4.796, 6.657], [-5.468, 1.598, 6.657], [-5.468, -1.599, 6.657], [-7.956, -1.599, 6.657], [-7.956, -4.796, 6.657], [-7.956, 1.598, 6.657], [-10.067, -3.198, 8.12], [-3.355, -0.0, 8.12], [-10.067, -0.0, 8.12], [-6.712, -3.197, 8.879], [-0.0, 0.0, 8.879], [-6.712, 0.0, 8.879], [-10.068, -3.197, 10.178], [-3.356, 0.0, 10.178], [-3.356, -3.197, 10.178], [-6.712, -1.599, 10.178], [-6.712, -4.796, 10.178], [-6.712, 1.599, 10.178], [-8.764, -1.599, 10.178], [-8.764, -4.796, 10.178], [-2.052, -1.599, 10.178], [-11.371, -1.599, 10.178], [-4.66, 1.599, 10.178], [-4.66, -1.599, 10.178], [-6.712, -3.197, 11.47], [0.007, 0.025, 11.517], [-6.719, -0.027, 11.515], [-10.044, -3.153, 12.232], [-3.357, -0.002, 12.196], [-3.386, -3.243, 12.232], [-6.712, -3.2, 13.47], [-0.036, -0.008, 13.623], [-6.687, 0.003, 13.615], [-10.07, -1.599, 13.607], [-3.376, 1.603, 13.486], [-3.34, -1.609, 13.49], [-5.43, -4.753, 13.734], [-5.416, 1.614, 13.471], [-5.406, -1.643, 13.566], [-7.997, -1.646, 13.739], [-8.024, -4.749, 13.564], [-8.014, 1.573, 13.458], [-10.225, -3.261, 14.849], [-3.359, -0.002, 14.747], [-3.198, -3.138, 14.852], [-11.356, -3.826, 16.493], [-15.506, -5.793, 16.514], [-12.762, -1.272, 16.616], [-16.767, -3.218, 16.63], [-20.853, -5.114, 16.642], [-16.833, -8.0, 16.954], [-13.981, -3.517, 16.408], [-18.278, -5.414, 16.75], [-15.346, -0.992, 16.749], [-12.877, -6.09, 16.416], [-9.501, -3.008, 18.951], [-13.592, -4.862, 18.78], [-17.644, -6.732, 18.959], [-14.873, -2.381, 18.849], [-18.992, -4.169, 18.868], [-12.216, -2.666, 18.835], [-16.264, -4.541, 18.798], [-20.293, -6.477, 18.882], [-17.635, -1.998, 18.772], [-14.935, -7.079, 18.869], [-11.877, -4.076, 21.071], [-15.904, -5.994, 21.071], [-13.22, -1.518, 21.071], [-17.247, -3.436, 21.071], [-21.274, -5.354, 21.071], [-10.535, -1.837, 21.071], [-14.562, -3.756, 21.071], [-18.589, -5.674, 21.071], [-15.904, -1.198, 21.071], [-13.22, -6.314, 21.071], [-10.293, -3.321, 23.287], [-14.32, -5.239, 23.287], [-18.347, -7.158, 23.287], [-15.662, -2.681, 23.287], [-19.689, -4.6, 23.287], [-12.978, -3.001, 23.287], [-17.005, -4.919, 23.287], [-14.32, -0.443, 23.287], [-18.347, -2.362, 23.287], [-15.662, -7.477, 23.287]]}, "notes_on_the_results": {"known_limit": "The size of a negative barrier is unsure. Such a value says only that this method finds no barrier, with r²SCAN+rVV10's Fermi level above even HSE06's bulk conduction edge. Electrons can then enter the ceramic and bend its bands over 1 to 3 nm, so the value depends on the depth at which it's read, which here is the middle of a thin slab. On TiO₂ and titanates, and less so on NaTaO₃ and WO₃, a negative value may come more from the line-up than from bending, as it depends on which atoms place the edge. Which atoms place the edge correctly wasn't established."}, "run_times": ["search of a film's placings with PET-MAD (94 atoms): 100 s on 16 vCPUs (AMD EPYC).", "r²SCAN+rVV10 relaxation of a slab, 5 runs (40 to 94 atoms): 50 to 439 s each on 16 vCPUs (AMD EPYC, Intel Xeon).", "r²SCAN+rVV10 levels of a slab (94 atoms): 153 s on 16 vCPUs (Intel Xeon)."]}